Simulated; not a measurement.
{"formula": "Ti2Nb6Ru", "space_group": "C2/m", "property": "Mössbauer parameters", "of": {"nucleus": "99Ru"}, "method": {"name": "r²SCAN", "program": "dft", "known_error": "In our tests its isomer shifts missed 11 measured ones by 0.06 mm/s on average, of a range of 1.9."}, "notes": ["The parameters are for atoms at rest. Velocities are for the γ ray of 89.4 keV. The coupling is eQVzz, for the excited level's tabulated quadrupole moment Q of +231 mb (Stone, IAEA, INDC(NDS)-0833, 2021).", "The isomer shift is against Ru metal, from the density at the nucleus by a straight line that is fitted to the measured shifts of 11 sites. Four of those are complex ions, which we calculated in salts of our own choice. We haven't compared this nucleus's calculated couplings with measured ones."], "structure": {"cell": {"a": 13.497, "b": 4.682, "c": 5.304, "beta": 112.86}, "sites": [["Ti", "4i", 0.1057, 0, 0.6879], ["Nb", "4i", 0.2213, 0, 0.3274], ["Nb", "4i", 0.3332, 0, 0.0007], ["Nb", "4i", 0.4473, 0, 0.6707], ["Ru", "2a", 0, 0, 0]], "relaxed_in": "r²SCAN", "starting_structure": "a calculated one from the Alexandria database"}, "values": {"sites": {"Ru": {"isomer_shift_mm_per_s": 0.08, "quadrupole_coupling_mm_per_s": 0.46, "Vzz_1e21_V_per_m2": 5.93, "asymmetry": 0.73, "Vzz_axis": "towards a neighbouring Ti"}}}, "ground_state": {"method": "r²SCAN", "program": "dft", "energy_above_hull_meV_per_atom": 70, "magnetic_order": "none"}, "notes_on_the_results": {"notes": ["By Löwdin's projections, Ru's d orbitals hold 7.32 electrons, and dxy + dx²−y² − (dxz + dyz)/2 − dz² is −0.05, with z along the axis of Vzz. These counts move charge from anions to cations, so they compare only between sites with like neighbours, and to about 0.03 electron. A positive imbalance makes Vzz more positive, but uneven p orbitals, which aren't counted, often outweigh it."]}, "run_times": {"this_property": ["r²SCAN single point with electric field gradients, 2 runs (9 atoms): 17 s (1,296 k-points) and 22 s (2,560 k-points) on 16 vCPUs (AMD EPYC).", "r²SCAN single point (9 atoms, 576 k-points): 14 s on 16 vCPUs (AMD EPYC).", "Together these used 14 vCPU-minutes."]}}